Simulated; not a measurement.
{"formula": "Ti2Ru3As2", "space_group": "R3m", "property": "elastic stiffness", "method": {"name": "r²SCAN, from the stresses under strains of about 1% with the atoms relaxed, at 0 K", "program": "dft", "known_error": "In our tests of r²SCAN on semiconductors and insulators without moments, the bulk modulus was typically 6% from the measured one (167 crystals), and the shear modulus 4%, mostly too high (57)."}, "notes": ["The constants are the independent ones, in Voigt's notation, with x along a and y in the plane of a and b.", "The first three moduli are a polycrystal's, as Hill's means of Reuss's and Voigt's bounds, and they give the sound speeds and the Debye temperature. The hydrostatic bulk modulus is a single crystal's, in the limit of zero pressure. The minimum conductivity is Cahill's estimate of what vibrations alone would carry in the same solid fully disordered, at high temperature, and isn't the crystal's.", "An elastically stable crystal can still have unstable vibrations."], "structure": {"cell": {"a": 4.211, "c": 20.565}, "sites": [["Ti", "3a", 0, 0, 0], ["Ti", "3a", 0, 0, 0.4889], ["Ru", "3a", 0, 0, 0.1227], ["Ru", "3a", 0, 0, 0.6173], ["Ru", "3a", 0, 0, 0.8719], ["As", "3a", 0, 0, 0.2523], ["As", "3a", 0, 0, 0.7403]], "relaxed_in": "r²SCAN", "starting_structure": "a calculated one from the Open Quantum Materials Database"}, "values": {"bulk_modulus_GPa": 208, "shear_modulus_GPa": 87.3, "young_modulus_GPa": 230, "poisson_ratio": 0.32, "elastically_stable": true, "elastic_constants_GPa": {"C11": 342, "C12": 147, "C13": 147, "C33": 313, "C44": 77.8, "C14": -1.8}, "density_g_per_cm3": 8.66, "hydrostatic_bulk_modulus_GPa": 208, "bulk_modulus_bounds_GPa": [208, 209], "shear_modulus_bounds_GPa": [86.8, 87.8], "universal_anisotropy_index": 0.06, "bulk_over_shear_modulus": 2.39, "young_moduli_along_x_y_z_GPa": [251, 251, 225], "linear_compressibilities_along_x_y_z_per_TPa": [1.51, 1.51, 1.77], "longitudinal_sound_speed_km_per_s": 6.13, "transverse_sound_speed_km_per_s": 3.18, "mean_sound_speed_km_per_s": 3.55, "debye_temperature_K": 429, "minimum_lattice_thermal_conductivity_W_per_m_K": 1.1}, "ground_state": {"method": "r²SCAN", "program": "dft", "energy_above_hull_meV_per_atom": 29, "magnetic_order": "none"}, "notes_on_the_results": {"notes": ["The remaining notes are on the crystal's structure and ground state.", "At its size, the gap in r²SCAN is typically 20 to 40% too narrow, by our tests, and can be under half the real one."]}, "run_times": {"this_property": ["r²SCAN relaxation in a fixed cell for the elastic constants, 4 runs (7 atoms, 500 k-points): from 29 s (4 steps) to 39 s (5 steps) on 16 vCPUs (AMD EPYC), summing to 2.2 min."]}}